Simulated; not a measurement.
{"material": "amorphous Dy₂Ti₂O₇ on Ge₇Sn", "family": "amorphous insulators on silicon, germanium and other cubic channels", "design": {"channel": "Ge7Sn", "host": "Dy", "guest": "Ti", "share": 0.5, "nitrogen": 0}, "what": "one periodic stack of amorphous Dy₂Ti₂O₇ and Ge₇Sn(001), with two interfaces", "formula": "Dy24Sn12Ti24Ge76O100", "method": "A stack is periodic, with two abrupt interfaces on Ge₇Sn(001), and has no native oxide, interlayer, hydrogen or fixed charge. The insulator has just enough extra anions to take the electrons of the faces' cut bonds. The channel is an unstrained, ordered cell of eight atoms, and not a random alloy. The insulator was melted and quenched between the faces by the learned potential PET-MAD, with every mass set to 25 u, under restraints that keep the channel whole, its back bonds free of anions, the anions apart and the film unpolarised. Then r²SCAN relaxed it for up to about eight steps at one k-point, with the channel's inner planes held, and lined up the two sides by the potentials at their atoms. The insulator's edges are medians over 6 cells of the glass alone, which PET-MAD quenched and r²SCAN relaxed. They are from PBE0 with 1/ε∞ of exact exchange, in one snapshot of PET-MAD's zero-point and 300 K vibrations. The channel's edges are HSE06's at r²SCAN's lattice, with the valence edge raised as spin–orbit coupling raises r²SCAN's. The code is our DFT code, but for the channel's lattice and spin–orbit shift and the glass's ε∞, which are VASP's.", "check_against_measurements": {"summary": "This method failed its check, against internal photoemission from one group on 12 channels and photoemission from seven groups on silicon. Between channels, a change in the insulator's conduction edge over the channel's valence edge was 0.68 eV off (root mean square), where 0.5 was allowed and predicting no change gives 0.70. A change of insulator was 0.69 eV off for electrons, against 0.64, and 0.87 for holes, against 0.92. Without silica, both were about twice as far off as predicting no change. Against internal photoemission, the conduction edges of insulators other than silica lay 0.5 eV too low on silicon, on average, and 0.5 eV too high on germanium. Barriers for holes were 0.7 eV too high on average, and Al₂O₃'s and HfO₂'s on silicon 0.9 to 2.3 eV too high. Nine of the alloy channels weren't compared, SiGe among them. The channel's gap, which the barrier for electrons subtracts, is unchecked, as are the density, the permittivity and the bonds.", "properties": {}}, "known_limit": "Where our DFT code holds a lanthanide's 4f shell in the core, it uses pslibrary's PAW files with an added f projector. That projector was set by agreement with VASP, so a repeat in VASP isn't wholly independent.", "caveats": ["The potential feels no long-range field, and it sets where the ions near the interface end up, and so the interface's dipole. Melting eight pairs again in r²SCAN moved their mean barriers by up to 0.7 eV, and the standard errors leave that out.", "A stack has a gap if r²SCAN gives it over 0.3 eV at its one k-point. The others are averaged in, and the mean is unsound if they are the majority.", "The learned potential treated Dy as Y. DFT has Dy with its 4f shell in the core, so the edges leave out any 4f levels.", "By our own rule, a cell is partly crystallised if its cations' strongest Bragg peak is over half a perfect crystal's. Glassy ones have 0.15 to 0.4 of it, and some lie between.", "The hybrid's gaps of these glasses can miss those of real films by about 2 eV either way. Silica's is 9.9 eV against a measured 8.9 (Afanas'ev and Stesmans, 2000)."], "caution": "Some of these results are doubtful; see the notes after them.", "this_stack": {"electron_barrier_ev": 2.46, "hole_barrier_ev": 2.639, "r2scan_gap_at_one_k_point_ev": 0.622}, "mean_of_all_stacks": {"electron_barrier_ev": 2.353, "hole_barrier_ev": 2.746, "percent_with_a_gap": 90.0}, "partly_crystallised": false, "strongest_bragg_peak_of_the_cations": 0.254, "mean_atom_of_the_channel_faces": {"bonds_to_insulator_anions": 2.0, "bonds_to_insulator_cations": 0.0, "bonds_along_the_face": 0.0, "share_with_under_four_bonds": 0.0}, "largest_force_left_ev_angstrom": 0.045, "quench_ps": 14.1, "structure_from_learned_potential": {"lattice_angstrom": [[11.592, 0.0, 0.0], [0.0, 11.592, 0.0], [0.0, 0.0, 32.548]], "sites_fractional": [["Ge", 0.0338, 0.0078, 0.4506], ["Ge", 0.2261, 0.2338, 0.4593], ["Ge", 0.9817, 0.5067, 0.4415], ["Ge", 0.2786, 0.7899, 0.4617], ["Ge", 0.493, 0.9849, 0.4479], ["Ge", 0.7832, 0.2921, 0.4436], ["Ge", 0.5343, 0.5192, 0.443], ["Ge", 0.7208, 0.7456, 0.4458], ["Ge", 0.124, 0.3736, 0.4083], ["Sn", 0.3735, 0.1388, 0.4067], ["Ge", 0.1449, 0.8771, 0.4056], ["Sn", 0.3589, 0.6275, 0.4111], ["Ge", 0.6358, 0.3818, 0.3984], ["Sn", 0.8806, 0.1187, 0.4052], ["Ge", 0.6116, 0.8722, 0.3995], ["Sn", 0.8672, 0.6446, 0.3962], ["Ge", 0.0054, 0.2533, 0.3584], ["Ge", 0.2537, 0.0031, 0.3577], ["Ge", 0.0159, 0.765, 0.3572], ["Ge", 0.2442, 0.4935, 0.3602], ["Ge", 0.5068, 0.2563, 0.3576], ["Ge", 0.7442, 0.9949, 0.3582], ["Ge", 0.4914, 0.7445, 0.3573], ["Ge", 0.7496, 0.5014, 0.3528], ["Ge", 0.125, 0.125, 0.3131], ["Ge", 0.375, 0.375, 0.3131], ["Ge", 0.125, 0.625, 0.3131], ["Ge", 0.375, 0.875, 0.3131], ["Ge", 0.625, 0.125, 0.3131], ["Ge", 0.875, 0.375, 0.3131], ["Ge", 0.625, 0.625, 0.3131], ["Ge", 0.875, 0.875, 0.3131], ["Ge", 0.0041, 0.9959, 0.2701], ["Ge", 0.2459, 0.2541, 0.2701], ["Ge", 0.0041, 0.4959, 0.2701], ["Ge", 0.2459, 0.7541, 0.2701], ["Ge", 0.5041, 0.9959, 0.2701], ["Ge", 0.7459, 0.2541, 0.2701], ["Ge", 0.5041, 0.4959, 0.2701], ["Ge", 0.7459, 0.7541, 0.2701], ["Ge", 0.125, 0.375, 0.2241], ["Sn", 0.375, 0.125, 0.2241], ["Ge", 0.125, 0.875, 0.2241], ["Sn", 0.375, 0.625, 0.2241], ["Ge", 0.625, 0.375, 0.2241], ["Sn", 0.875, 0.125, 0.2241], ["Ge", 0.625, 0.875, 0.2241], ["Sn", 0.875, 0.625, 0.2241], ["Ge", 0.0041, 0.2541, 0.1781], ["Ge", 0.2459, 0.9959, 0.1781], ["Ge", 0.0041, 0.7541, 0.1781], ["Ge", 0.2459, 0.4959, 0.1781], ["Ge", 0.5041, 0.2541, 0.1781], ["Ge", 0.7459, 0.9959, 0.1781], ["Ge", 0.5041, 0.7541, 0.1781], ["Ge", 0.7459, 0.4959, 0.1781], ["Ge", 0.125, 0.125, 0.135], ["Ge", 0.375, 0.375, 0.135], ["Ge", 0.125, 0.625, 0.135], ["Ge", 0.375, 0.875, 0.135], ["Ge", 0.625, 0.125, 0.135], ["Ge", 0.875, 0.375, 0.135], ["Ge", 0.625, 0.625, 0.135], ["Ge", 0.875, 0.875, 0.135], ["Ge", 0.0085, 0.9951, 0.0936], ["Ge", 0.2562, 0.2532, 0.0903], ["Ge", 0.0026, 0.4992, 0.0883], ["Ge", 0.2488, 0.7476, 0.088], ["Ge", 0.4998, 0.9976, 0.0925], ["Ge", 0.7437, 0.2597, 0.0934], ["Ge", 0.4979, 0.4997, 0.0867], ["Ge", 0.7536, 0.7448, 0.0903], ["Ge", 0.1445, 0.3871, 0.0456], ["Sn", 0.3827, 0.1222, 0.0404], ["Ge", 0.1169, 0.8719, 0.0457], ["Sn", 0.3742, 0.6304, 0.0328], ["Ge", 0.6263, 0.3699, 0.0443], ["Sn", 0.8904, 0.1415, 0.0521], ["Ge", 0.6228, 0.8717, 0.0514], ["Sn", 0.8816, 0.6303, 0.0355], ["Ge", 0.056, 0.2322, 0.0053], ["Ge", 0.2295, 0.0007, 0.9993], ["Ge", 0.9622, 0.8148, 0.9927], ["Ge", 0.2073, 0.5252, 0.9863], ["Ge", 0.551, 0.2136, 0.9948], ["Ge", 0.7499, 0.003, 0.0159], ["Ge", 0.5, 0.7997, 0.9941], ["Ge", 0.7403, 0.4885, 0.9952], ["O", 0.587, 0.7154, 0.8664], ["Ti", 0.5846, 0.6223, 0.9212], ["O", 0.4352, 0.7889, 0.7318], ["Ti", 0.0356, 0.405, 0.7889], ["O", 0.7288, 0.2584, 0.4927], ["O", 0.7914, 0.8227, 0.5762], ["O", 0.7575, 0.2584, 0.8943], ["O", 0.779, 0.5258, 0.7326], ["O", 0.7418, 0.3183, 0.5786], ["O", 0.202, 0.6257, 0.6468], ["O", 0.78, 0.5554, 0.5362], ["Dy", 0.4999, 0.3811, 0.8], ["Ti", 0.622, 0.5618, 0.5308], ["O", 0.2596, 0.3587, 0.8738], ["O", 0.2251, 0.8882, 0.719], ["O", 0.0855, 0.1178, 0.654], ["O", 0.4104, 0.0469, 0.7491], ["O", 0.4621, 0.5313, 0.9118], ["O", 0.5524, 0.8962, 0.8073], ["O", 0.3156, 0.0409, 0.6225], ["Dy", 0.0657, 0.838, 0.688], ["Ti", 0.339, 0.8972, 0.7528], ["Ti", 0.14, 0.5474, 0.6975], ["Ti", 0.3405, 0.3539, 0.6461], ["O", 0.214, 0.7535, 0.5084], ["O", 0.3878, 0.5061, 0.8301], ["O", 0.6995, 0.0836, 0.8408], ["O", 0.5689, 0.696, 0.5423], ["Ti", 0.7804, 0.1893, 0.719], ["Dy", 0.5993, 0.7199, 0.757], ["O", 0.0931, 0.2661, 0.8062], ["O", 0.2718, 0.3522, 0.5912], ["Dy", 0.3576, 0.4335, 0.532], ["O", 0.7489, 0.8038, 0.7321], ["O", 0.9519, 0.2023, 0.5262], ["O", 0.0552, 0.665, 0.5655], ["Ti", 0.1198, 0.3373, 0.9092], ["Ti", 0.822, 0.0129, 0.8652], ["Ti", 0.745, 0.5011, 0.7871], ["Ti", 0.7715, 0.7043, 0.8596], ["O", 0.2578, 0.5988, 0.7289], ["O", 0.5169, 0.467, 0.4938], ["O", 0.5486, 0.7649, 0.9439], ["O", 0.0155, 0.6529, 0.6968], ["O", 0.9774, 0.0201, 0.5873], ["O", 0.3001, 0.2623, 0.5055], ["O", 0.9194, 0.2061, 0.7448], ["Ti", 0.8076, 0.3781, 0.6317], ["Ti", 0.0242, 0.076, 0.5379], ["Dy", 0.2638, 0.2017, 0.8375], ["Ti", 0.6502, 0.1466, 0.5224], ["O", 0.0093, 0.6147, 0.48], ["Ti", 0.3272, 0.5006, 0.8842], ["O", 0.1693, 0.4063, 0.6632], ["O", 0.6513, 0.258, 0.7427], ["O", 0.9198, 0.6835, 0.8679], ["O", 0.515, 0.2442, 0.9447], ["Dy", 0.1224, 0.4771, 0.5994], ["O", 0.3403, 0.2501, 0.6881], ["O", 0.3965, 0.8457, 0.8789], ["Dy", 0.5869, 0.1836, 0.8863], ["Ti", 0.3118, 0.178, 0.7354], ["O", 0.4893, 0.2073, 0.831], ["O", 0.2144, 0.0274, 0.8069], ["O", 0.7605, 0.8061, 0.4926], ["O", 0.5331, 0.224, 0.5466], ["O", 0.2527, 0.5183, 0.481], ["O", 0.6815, 0.1174, 0.983], ["O", 0.7462, 0.0462, 0.7523], ["O", 0.447, 0.9698, 0.5609], ["O", 0.3848, 0.789, 0.624], ["O", 0.0615, 0.4297, 0.7321], ["Dy", 0.6309, 0.8767, 0.5454], ["O", 0.7322, 0.5863, 0.8977], ["Dy", 0.5872, 0.0872, 0.785], ["O", 0.5997, 0.9295, 0.6188], ["O", 0.5433, 0.9974, 0.9002], ["O", 0.7454, 0.8658, 0.8673], ["O", 0.6422, 0.618, 0.4639], ["O", 0.9514, 0.0143, 0.8375], ["Dy", 0.3957, 0.6662, 0.6773], ["O", 0.3948, 0.8883, 0.4733], ["O", 0.7733, 0.5215, 0.6489], ["O", 0.7994, 0.4026, 0.9565], ["Dy", 0.8197, 0.6666, 0.6879], ["O", 0.2969, 0.811, 0.8011], ["O", 0.5396, 0.4656, 0.5711], ["O", 0.6273, 0.5694, 0.9727], ["O", 0.5746, 0.5189, 0.7628], ["O", 0.5872, 0.6502, 0.6923], ["O", 0.1715, 0.0957, 0.5617], ["O", 0.8535, 0.2906, 0.6762], ["O", 0.8768, 0.8514, 0.6676], ["Dy", 0.8205, 0.4244, 0.8772], ["O", 0.9925, 0.9536, 0.4993], ["O", 0.9707, 0.9444, 0.7363], ["Ti", 0.2626, 0.9164, 0.8445], ["Dy", 0.0338, 0.0869, 0.7809], ["Ti", 0.1438, 0.0324, 0.6159], ["Dy", 0.0742, 0.0155, 0.9124], ["Ti", 0.4445, 0.9348, 0.6143], ["O", 0.1408, 0.8663, 0.8719], ["O", 0.0737, 0.4477, 0.5328], ["O", 0.4261, 0.4749, 0.6644], ["O", 0.114, 0.5241, 0.8062], ["O", 0.8838, 0.4376, 0.8075], ["O", 0.5881, 0.0295, 0.4889], ["O", 0.0174, 0.8385, 0.9432], ["O", 0.6691, 0.4153, 0.8288], ["Ti", 0.3959, 0.9541, 0.919], ["Dy", 0.6165, 0.4657, 0.6959], ["O", 0.4351, 0.9311, 0.9777], ["O", 0.017, 0.2871, 0.9563], ["O", 0.1061, 0.6234, 0.9674], ["O", 0.1314, 0.8769, 0.6265], ["O", 0.4486, 0.2605, 0.6165], ["Ti", 0.1453, 0.582, 0.514], ["Dy", 0.8054, 0.9721, 0.6167], ["O", 0.7209, 0.0558, 0.5574], ["O", 0.9475, 0.3981, 0.6043], ["O", 0.2321, 0.4382, 0.9418], ["O", 0.2416, 0.9608, 0.9467], ["O", 0.8825, 0.0579, 0.9152], ["O", 0.643, 0.3389, 0.6461], ["Dy", 0.891, 0.3747, 0.5373], ["Dy", 0.8911, 0.7182, 0.5363], ["Ti", 0.5828, 0.3276, 0.5941], ["O", 0.3408, 0.2797, 0.7755], ["O", 0.1222, 0.1883, 0.8899], ["Dy", 0.0784, 0.6941, 0.9035], ["O", 0.8812, 0.4022, 0.4643], ["Dy", 0.2199, 0.7421, 0.5886], ["O", 0.1084, 0.0969, 0.9845], ["Dy", 0.3532, 0.1554, 0.5671], ["Ti", 0.5683, 0.8685, 0.8612], ["Ti", 0.8232, 0.9395, 0.7175], ["O", 0.1324, 0.114, 0.4729], ["Dy", 0.8336, 0.2162, 0.9504], ["O", 0.2592, 0.5719, 0.5603], ["Dy", 0.0448, 0.2667, 0.6928], ["O", 0.1595, 0.1563, 0.7336], ["O", 0.3157, 0.0458, 0.8788], ["O", 0.8389, 0.9093, 0.9866], ["Dy", 0.2639, 0.6197, 0.8005], ["O", 0.7426, 0.6521, 0.8063], ["O", 0.0115, 0.4222, 0.8876], ["O", 0.2357, 0.6222, 0.874], ["O", 0.7912, 0.0641, 0.6788]]}, "structure_after_r2scan": {"lattice_angstrom": [[11.592, 0.0, 0.0], [0.0, 11.592, 0.0], [0.0, 0.0, 32.548]], "sites_fractional": [["Ge", 0.032, 0.009, 0.4486], ["Ge", 0.2288, 0.2282, 0.4592], ["Ge", 0.9789, 0.4978, 0.4421], ["Ge", 0.2712, 0.7824, 0.4593], ["Ge", 0.4899, 0.9726, 0.4468], ["Ge", 0.7798, 0.2873, 0.4436], ["Ge", 0.5296, 0.5113, 0.443], ["Ge", 0.7186, 0.7341, 0.4457], ["Ge", 0.1259, 0.3712, 0.41], ["Sn", 0.3762, 0.1339, 0.4072], ["Ge", 0.142, 0.8773, 0.4052], ["Sn", 0.3613, 0.6243, 0.4102], ["Ge", 0.6346, 0.3796, 0.3986], ["Sn", 0.8795, 0.1192, 0.4043], ["Ge", 0.6125, 0.8646, 0.3996], ["Sn", 0.8701, 0.6389, 0.3972], ["Ge", 0.0068, 0.2543, 0.3582], ["Ge", 0.253, 0.0015, 0.3572], ["Ge", 0.0143, 0.7635, 0.3565], ["Ge", 0.2428, 0.4918, 0.3598], ["Ge", 0.5063, 0.2543, 0.3569], ["Ge", 0.7429, 0.9926, 0.3578], ["Ge", 0.4911, 0.7429, 0.3563], ["Ge", 0.7486, 0.5008, 0.3528], ["Ge", 0.125, 0.125, 0.3131], ["Ge", 0.375, 0.375, 0.3131], ["Ge", 0.125, 0.625, 0.3131], ["Ge", 0.375, 0.875, 0.3131], ["Ge", 0.625, 0.125, 0.3131], ["Ge", 0.875, 0.375, 0.3131], ["Ge", 0.625, 0.625, 0.3131], ["Ge", 0.875, 0.875, 0.3131], ["Ge", 0.0041, 0.9959, 0.2701], ["Ge", 0.2459, 0.2541, 0.2701], ["Ge", 0.0041, 0.4959, 0.2701], ["Ge", 0.2459, 0.7541, 0.2701], ["Ge", 0.5041, 0.9959, 0.2701], ["Ge", 0.7459, 0.2541, 0.2701], ["Ge", 0.5041, 0.4959, 0.2701], ["Ge", 0.7459, 0.7541, 0.2701], ["Ge", 0.125, 0.375, 0.2241], ["Sn", 0.375, 0.125, 0.2241], ["Ge", 0.125, 0.875, 0.2241], ["Sn", 0.375, 0.625, 0.2241], ["Ge", 0.625, 0.375, 0.2241], ["Sn", 0.875, 0.125, 0.2241], ["Ge", 0.625, 0.875, 0.2241], ["Sn", 0.875, 0.625, 0.2241], ["Ge", 0.0041, 0.2541, 0.1781], ["Ge", 0.2459, 0.9959, 0.1781], ["Ge", 0.0041, 0.7541, 0.1781], ["Ge", 0.2459, 0.4959, 0.1781], ["Ge", 0.5041, 0.2541, 0.1781], ["Ge", 0.7459, 0.9959, 0.1781], ["Ge", 0.5041, 0.7541, 0.1781], ["Ge", 0.7459, 0.4959, 0.1781], ["Ge", 0.125, 0.125, 0.135], ["Ge", 0.375, 0.375, 0.135], ["Ge", 0.125, 0.625, 0.135], ["Ge", 0.375, 0.875, 0.135], ["Ge", 0.625, 0.125, 0.135], ["Ge", 0.875, 0.375, 0.135], ["Ge", 0.625, 0.625, 0.135], ["Ge", 0.875, 0.875, 0.135], ["Ge", 0.0086, 0.9945, 0.0944], ["Ge", 0.2573, 0.2528, 0.0901], ["Ge", 0.0003, 0.4998, 0.0883], ["Ge", 0.2481, 0.7454, 0.0882], ["Ge", 0.4978, 0.9979, 0.0931], ["Ge", 0.7425, 0.2596, 0.0943], ["Ge", 0.4968, 0.498, 0.0864], ["Ge", 0.7523, 0.7436, 0.0905], ["Ge", 0.1399, 0.3836, 0.0463], ["Sn", 0.3799, 0.1178, 0.0394], ["Ge", 0.114, 0.8685, 0.0471], ["Sn", 0.3714, 0.6274, 0.0312], ["Ge", 0.6238, 0.365, 0.0448], ["Sn", 0.8861, 0.1383, 0.0533], ["Ge", 0.619, 0.8699, 0.0527], ["Sn", 0.8729, 0.6238, 0.034], ["Ge", 0.0473, 0.2291, 0.0071], ["Ge", 0.2212, 0.9979, 0.0015], ["Ge", 0.958, 0.811, 0.9961], ["Ge", 0.1994, 0.518, 0.9871], ["Ge", 0.5482, 0.2102, 0.9952], ["Ge", 0.7466, 0.9998, 0.018], ["Ge", 0.4991, 0.7972, 0.9951], ["Ge", 0.7318, 0.4792, 0.9941], ["O", 0.5745, 0.709, 0.8682], ["Ti", 0.5712, 0.6153, 0.9226], ["O", 0.4236, 0.7685, 0.7343], ["Ti", 0.0217, 0.3895, 0.7901], ["O", 0.7283, 0.247, 0.4928], ["O", 0.7841, 0.8021, 0.5767], ["O", 0.7512, 0.2451, 0.8934], ["O", 0.7597, 0.5159, 0.7336], ["O", 0.7365, 0.3021, 0.5791], ["O", 0.1865, 0.6251, 0.6495], ["O", 0.772, 0.5385, 0.5368], ["Dy", 0.4798, 0.3705, 0.8013], ["Ti", 0.6139, 0.5464, 0.5305], ["O", 0.2468, 0.3475, 0.8744], ["O", 0.2139, 0.8663, 0.7211], ["O", 0.0919, 0.1249, 0.649], ["O", 0.3964, 0.0315, 0.7494], ["O", 0.4402, 0.5337, 0.914], ["O", 0.5371, 0.8898, 0.8088], ["O", 0.3171, 0.0251, 0.6206], ["Dy", 0.0592, 0.811, 0.6868], ["Ti", 0.3292, 0.8801, 0.7542], ["Ti", 0.1257, 0.5309, 0.6996], ["Ti", 0.3249, 0.3422, 0.6447], ["O", 0.2073, 0.7428, 0.5062], ["O", 0.3715, 0.4969, 0.8314], ["O", 0.6867, 0.0728, 0.8405], ["O", 0.5613, 0.6798, 0.5433], ["Ti", 0.7703, 0.1661, 0.7183], ["Dy", 0.5897, 0.6969, 0.7555], ["O", 0.0799, 0.2495, 0.8061], ["O", 0.2527, 0.3586, 0.5932], ["Dy", 0.3489, 0.4229, 0.535], ["O", 0.7387, 0.7837, 0.7308], ["O", 0.9515, 0.1918, 0.5286], ["O", 0.0472, 0.6606, 0.568], ["Ti", 0.1082, 0.3262, 0.9096], ["Ti", 0.8119, 0.004, 0.8648], ["Ti", 0.7296, 0.4834, 0.7878], ["Ti", 0.7558, 0.6925, 0.8606], ["O", 0.2434, 0.584, 0.731], ["O", 0.5065, 0.4577, 0.4933], ["O", 0.5565, 0.7596, 0.9466], ["O", 0.998, 0.6307, 0.698], ["O", 0.9762, 0.0052, 0.5874], ["O", 0.3006, 0.2503, 0.5068], ["O", 0.909, 0.1873, 0.7437], ["Ti", 0.7953, 0.3597, 0.6314], ["Ti", 0.021, 0.0624, 0.5378], ["Dy", 0.2493, 0.1901, 0.8371], ["Ti", 0.6559, 0.1268, 0.5209], ["O", 0.003, 0.6053, 0.4811], ["Ti", 0.3093, 0.4929, 0.8863], ["O", 0.1554, 0.3989, 0.665], ["O", 0.6413, 0.234, 0.7418], ["O", 0.9031, 0.6695, 0.8718], ["O", 0.5152, 0.2407, 0.9449], ["Dy", 0.1069, 0.479, 0.6012], ["O", 0.3318, 0.2338, 0.6861], ["O", 0.3845, 0.8369, 0.8821], ["Dy", 0.5778, 0.1769, 0.8851], ["Ti", 0.3008, 0.1633, 0.7339], ["O", 0.4746, 0.1946, 0.8307], ["O", 0.1973, 0.0147, 0.8089], ["O", 0.7549, 0.7923, 0.4934], ["O", 0.5381, 0.1946, 0.5475], ["O", 0.246, 0.5009, 0.4836], ["O", 0.6776, 0.1129, 0.9845], ["O", 0.7359, 0.0251, 0.7514], ["O", 0.4398, 0.9423, 0.5596], ["O", 0.3776, 0.7736, 0.6256], ["O", 0.047, 0.4132, 0.7337], ["Dy", 0.6258, 0.8595, 0.5445], ["O", 0.7138, 0.573, 0.8978], ["Dy", 0.5762, 0.0761, 0.7841], ["O", 0.5969, 0.9159, 0.6173], ["O", 0.5316, 0.993, 0.9003], ["O", 0.7347, 0.8564, 0.8668], ["O", 0.6387, 0.6078, 0.4642], ["O", 0.9377, 0.0021, 0.8358], ["Dy", 0.3781, 0.652, 0.6788], ["O", 0.3888, 0.8787, 0.4717], ["O", 0.7528, 0.5008, 0.6503], ["O", 0.7908, 0.3944, 0.9549], ["Dy", 0.8062, 0.6491, 0.6866], ["O", 0.2854, 0.7998, 0.8035], ["O", 0.5343, 0.447, 0.5698], ["O", 0.6127, 0.5527, 0.9729], ["O", 0.559, 0.4991, 0.7622], ["O", 0.5717, 0.6331, 0.6922], ["O", 0.1722, 0.0733, 0.5597], ["O", 0.8417, 0.2703, 0.6752], ["O", 0.871, 0.8301, 0.6668], ["Dy", 0.807, 0.4144, 0.8777], ["O", 0.9889, 0.9511, 0.4965], ["O", 0.9641, 0.9243, 0.7348], ["Ti", 0.2498, 0.9059, 0.8463], ["Dy", 0.0235, 0.0688, 0.7791], ["Ti", 0.1431, 0.0232, 0.615], ["Dy", 0.0667, 0.0056, 0.9141], ["Ti", 0.4412, 0.9154, 0.6139], ["O", 0.1278, 0.8563, 0.8743], ["O", 0.0622, 0.444, 0.5352], ["O", 0.4105, 0.4619, 0.6641], ["O", 0.1012, 0.5068, 0.808], ["O", 0.8684, 0.4224, 0.8082], ["O", 0.5849, 0.0113, 0.4892], ["O", 0.0127, 0.8325, 0.9463], ["O", 0.652, 0.3987, 0.8297], ["Ti", 0.3852, 0.9491, 0.92], ["Dy", 0.6014, 0.4488, 0.6948], ["O", 0.4289, 0.9238, 0.9779], ["O", 0.0074, 0.2811, 0.958], ["O", 0.097, 0.6164, 0.9694], ["O", 0.1282, 0.8696, 0.6287], ["O", 0.428, 0.2519, 0.6097], ["Ti", 0.1415, 0.5732, 0.5143], ["Dy", 0.8031, 0.9521, 0.6155], ["O", 0.7263, 0.0344, 0.5555], ["O", 0.9346, 0.3921, 0.6061], ["O", 0.2203, 0.4329, 0.9418], ["O", 0.2329, 0.9571, 0.9491], ["O", 0.8757, 0.0476, 0.9147], ["O", 0.6262, 0.3173, 0.6453], ["Dy", 0.8853, 0.363, 0.538], ["Dy", 0.8827, 0.6974, 0.5364], ["Ti", 0.5738, 0.3075, 0.5928], ["O", 0.3268, 0.2647, 0.7746], ["O", 0.1105, 0.178, 0.8908], ["Dy", 0.0643, 0.6873, 0.9059], ["O", 0.8793, 0.3936, 0.4653], ["Dy", 0.2129, 0.738, 0.5878], ["O", 0.1027, 0.095, 0.9866], ["Dy", 0.3567, 0.1258, 0.5626], ["Ti", 0.5589, 0.8631, 0.862], ["Ti", 0.8159, 0.9186, 0.7164], ["O", 0.1313, 0.1121, 0.4715], ["Dy", 0.8266, 0.2065, 0.9497], ["O", 0.2507, 0.568, 0.5611], ["Dy", 0.0327, 0.2551, 0.6925], ["O", 0.1483, 0.1418, 0.7323], ["O", 0.3005, 0.0363, 0.8796], ["O", 0.8357, 0.9057, 0.9891], ["Dy", 0.249, 0.6087, 0.8017], ["O", 0.7267, 0.6339, 0.808], ["O", 0.9971, 0.4055, 0.8874], ["O", 0.2171, 0.6128, 0.8745], ["O", 0.7849, 0.042, 0.6779]]}, "definitions": "The barrier for holes is the channel's valence edge less the insulator's, and that for electrons is the insulator's conduction edge less the channel's. By our own rule, the glass's valence edge passes over one filled level for every 20 anions, which in oxides usually puts it 0.2 to 0.7 eV under the highest, and with nitrogen can put it further. Its conduction edge passes over up to as many empty levels that are spread over fewer than ten atoms.", "notes_on_the_results": {"caveats": ["The channel has next to no gap in this calculation, and any that the real one has would lower the barrier for electrons."]}, "run_times": ["r²SCAN and HSE06 on the channel's crystal in our DFT code (8 atoms): 55 s on 16 vCPUs (Intel Xeon).", "melt, quench and vibrations of the glass with PET-MAD, 6 runs (99 atoms): 981 to 2,025 s each on 4 vCPUs (AMD EPYC, Intel Xeon).", "r²SCAN relaxation of the glass in our DFT code, 6 runs (99 atoms): 337 to 877 s each on 16 vCPUs (Intel Xeon).", "levels of the glass in our DFT code, once with HSE06 and twice with dielectric-dependent PBE0, 6 runs (99 atoms): 221 to 530 s each on 16 vCPUs (AMD EPYC, Intel Xeon).", "melt and quench of the insulator on the channel with PET-MAD, 10 runs (236 atoms): 574 to 1,165 s each on 16 vCPUs (AMD EPYC, Intel Xeon).", "r²SCAN relaxation of the stack in our DFT code, 10 runs (236 atoms): 508 to 1,145 s each on 16 vCPUs (Intel Xeon)."]}